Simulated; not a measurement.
{"formula": "CaThBr6", "space_group": "Pmma", "property": "Seebeck coefficient against doping and temperature", "of": {"carriers": "holes"}, "method": {"name": "Boltzmann equation at a constant relaxation time, on HSE06's bands with spin–orbit coupling, as our own script fitted them to its levels and r²SCAN's", "program": "The DFT code and BoltzTraP2 26.3.1", "known_error": "In our only tests with gaps over 1 eV in r²SCAN, on three oxides and TiCoSb, whose gaps reach 2.2 eV, it fell short of all 14 measured coefficients, typically by a third. Our checks add no k-points between the lines that a note describes, so a value can occasionally be off by several times what they show, above all where many bands cross near an edge, as in a supercell."}, "notes": ["Each mass is that of one parabolic band with as many holes and the same conductivity or Seebeck coefficient.", "While one sign of carrier conducts, the coefficient depends on how the relaxation time changes with energy, and not on its length. The second set of values has scattering in proportion to the density of states, which in doped crystals missed measurements by more, nearly always falling short, and sometimes had the wrong sign.", "The highest power factor is sought among the dopings of 10¹⁷ to 10²¹ per cm³ that give the coefficient the carriers' own sign, and leave the Fermi level within 0.5 eV of the gap.", "Doping only moves the Fermi level in the static crystal's bands, which is crude at 10²¹ per cm³. Phonon drag and polarons are left out, and whether the crystal can be so doped or so heated isn't calculated.", "The remaining notes are on the crystal's structure and ground state.", "The gap of a halide in r²SCAN+rVV10 is typically 25 to 35% too narrow, by our tests."], "caution": "Some of these results are doubtful; see the notes after them.", "values": {"net_doping_per_cm3": [1e+18, 1e+19, 1e+20, 1e+21], "seebeck_coefficient_microvolt_per_K": {"300 K": [520, 324, 146, 35], "600 K": [609, 412, 219, 70], "900 K": [663, 465, 270, 102]}, "seebeck_coefficient_with_scattering_by_density_of_states_microvolt_per_K": {"300 K": [457, 262, 96, -2], "600 K": [553, 356, 167, 12], "900 K": [606, 408, 214, 38]}, "seebeck_coefficient_by_axis_microvolt_per_K": {"a": {"300 K": [524, 328, 147, 22], "600 K": [604, 406, 212, 44], "900 K": [647, 448, 252, 67]}, "b": {"300 K": [542, 347, 168, 57], "600 K": [646, 448, 257, 110], "900 K": [709, 511, 316, 145]}, "c": {"300 K": [467, 270, 80, 48], "600 K": [548, 350, 159, 104], "900 K": [631, 434, 246, 158]}}, "conductivity_over_relaxation_time_1e18_per_ohm_m_s": {"300 K": [0.023, 0.22, 2.0, 11], "600 K": [0.017, 0.17, 1.6, 9.7], "900 K": [0.013, 0.13, 1.2, 8.3]}, "conductivity_over_relaxation_time_by_axis_1e18_per_ohm_m_s": {"a": {"300 K": [0.047, 0.47, 4.2, 20], "600 K": [0.035, 0.35, 3.2, 18], "900 K": [0.025, 0.25, 2.4, 14]}, "b": {"300 K": [0.013, 0.13, 1.2, 11], "600 K": [0.012, 0.12, 1.2, 11], "900 K": [0.011, 0.11, 1.1, 9.8]}, "c": {"300 K": [0.0083, 0.079, 0.51, 0.83], "600 K": [0.0037, 0.037, 0.29, 1.0], "900 K": [0.0022, 0.022, 0.2, 1.1]}}, "fermi_level_below_the_valence_band_top_eV": {"300 K": [-0.09, -0.03, 0.04, 0.22], "600 K": [-0.25, -0.13, 0.0, 0.2], "900 K": [-0.43, -0.25, -0.07, 0.17]}, "conductivity_mass_in_electron_masses": {"300 K": [1.2, 1.3, 1.4, 2.7], "600 K": [1.7, 1.7, 1.8, 2.9], "900 K": [2.2, 2.2, 2.3, 3.4]}, "seebeck_mass_in_electron_masses": {"300 K": [1.2, 1.2, 1.3, 1.2], "600 K": [1.2, 1.2, 1.2, 1.2], "900 K": [1.2, 1.2, 1.2, 1.2]}, "highest_power_factor_over_relaxation_time_1e10_W_per_m_K2_s": {"300 K": 4.2, "600 K": 8.0, "900 K": 11}, "doping_at_that_power_factor_per_cm3": {"300 K": 8e+19, "600 K": 2e+20, "900 K": 3e+20}, "seebeck_coefficient_at_that_power_factor_microvolt_per_K": {"300 K": 159, "600 K": 172, "900 K": 176}, "gap_of_these_bands_eV": 3.18}, "structure": {"cell": {"a": 9.08, "b": 4.211, "c": 12.13}, "sites": [["Ca", "2e", 0.25, 0, 0.2328], ["Th", "2f", 0.25, 0.5, 0.7564], ["Br", "2e", 0.25, 0, 0.587], ["Br", "2f", 0.25, 0.5, 0.0664], ["Br", "4i", 0.0668, 0, 0.8633], ["Br", "4j", 0.0565, 0.5, 0.3478]], "relaxed_in": "r²SCAN+rVV10", "starting_structure": "a calculated one from the Materials Project"}, "ground_state": {"method": "r²SCAN+rVV10", "program": "dft", "energy_above_hull_meV_per_atom": 42, "magnetic_order": "none"}, "notes_on_the_results": {"notes": ["The bands are r²SCAN's, corrected by a fit to HSE06's own levels at 36 k-points. Near the edges the fit misses a point that is left out of it by about 6 meV, on average.", "The bands have a gap of 3.18 eV, against a gap of 2.51 eV in r²SCAN with spin–orbit coupling. HSE06 places f bands only roughly, so these results would be unreliable if the narrow f bands of Th lay near a band edge, which this calculation doesn't tell.", "The sums count the calculated bands' states within 1.2 eV of the band edges, with BoltzTraP2's limit on the Fermi function's argument (fd._FD_XMAX) set to 60. For the second set, our script finds the mean squared velocity at each energy in bins of 0.005 meV, on up to eight randomly shifted k-meshes.", "BoltzTraP2 interpolated the bands from 360 k-points that symmetry leaves distinct, and misses further points near the edges by about 1 meV. The crystal's lattice planes lie up to 12.1 Å apart, so each k-point near a band edge was put on a line of 16 across the zone, at right angles to those planes. As a check, the sums were repeated with lines of half as many, and with a Fourier series that is smoother from one line to the next, each time with other random shifts. That changes the given tables of Seebeck coefficients and conductivities by 2% or less, with a coefficient's size taken as at least 86 μV/K and at most 500.", "The values without an axis are for grains of all orientations side by side. It can conduct under 5% as well along c as it does at best, so the coefficient there is of little use."]}, "run_times": {"this_property": ["r²SCAN single point, 2 runs (16 atoms): 17 s (24 k-points) and 24 s (84 k-points) on 4 vCPUs (AMD EPYC).", "r²SCAN single point with band energies (16 atoms, 24 k-points, bands at 54 k-points): 18 s on 16 vCPUs (AMD EPYC).", "r²SCAN single point with band energies (16 atoms, 24 k-points, bands at 16 k-points): 21 s on 4 vCPUs (AMD EPYC).", "r²SCAN+SOC single point with band energies, 5 runs (16 atoms, 24 k-points): from 13 s (bands at 6 k-points) to 66 s (bands at 66 k-points) on 16 vCPUs, summing to 2.8 min.", "Gaussian-process model of a hybrid's correction to the bands, 3 runs: 1 to 2 s each on 4 vCPUs (AMD EPYC), summing to 4 s.", "HSE06+SOC single point with band energies, 2 runs (16 atoms, 8 k-points, light settings): 2.6 min (bands at 12 k-points) and 3.4 min (bands at 18 k-points) on 16 vCPUs (AMD EPYC).", "r²SCAN+SOC single point with band energies, 3 runs (16 atoms, 24 k-points): from 1.7 min (bands at 93 k-points) to 2.8 min (bands at 92 k-points) on 16 vCPUs (Intel Xeon), summing to 6.8 min.", "BoltzTraP2, band interpolation and Boltzmann transport, 3 runs (16 atoms, 20 bands): from 16 s (195 irreducible k-points) to 24 s (360 irreducible k-points) on 4 vCPUs (AMD EPYC), summing to 60 s.", "Together these used 4.4 vCPU-hours."]}}